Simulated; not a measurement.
{"material": "Nb(110) on CaF₂(110) (fluorite structure)", "family": "metal films on oxides and halides", "design": {"metal": "Nb(110)", "substrate": "CaF2(110)"}, "interface": "Nb(110) on CaF₂(110) (fluorite structure)", "metal_structure": "bcc", "model": "A clean film on a clean face, at 0 K. It is strained to a common cell with at least six of its atoms to a layer, and never to a smaller one or a multiple of that, even where the two lattices match, so it usually meets the face at many different sites. The work of adhesion is the work to part them, or twice the metal's surface energy if that is less. The contact angle follows from it by the Young–Dupré equation.", "method": "r²SCAN+rVV10 with PAW at 450 eV, in the DFT code. The learned potential PET-MAD searched for the face's reconstruction and the film's placing, and DFT relaxed the lowest that it found, with the ceramic's lower half held and the film's outer layers rigid. There is no dipole correction. Each material's crystal and surface energy, and an insulator's band edges, were calculated once beforehand, and aren't among this design's timed runs.", "check_against_measurements": {"summary": "The work of adhesion was compared with published wetting, mostly read at second hand (Harding 1970, Ogino 1973, Li 1992, Gladkikh 2015, and others). Nearly all is of liquid drops, whose works were divided by 0.78, the median ratio of the liquids' measured tensions to the calculated surface energies. On 46 pairs, changes were 0.73 J/m² off, against 0.84 for predicting none, but changes of substrate alone were no better than predicting none, and Fe, Co and Ni on silica came out about 1 J/m² too low. So the least change is supported only for a change of metal. A single contact angle, fitted to all pairs, does better, at 0.60. Pairs that reacted in the laboratory were left out, though some are allowed here, such as Ti on MgO. The angle was not scored, and the height and the barrier are unchecked. Three pairs that were found later, on Y₂O₃ and BaTiO₃, were missed by 0.4 to 0.6 J/m², and leave those figures nearly as they are. Only 16 of the listed crystals were compared, so the rest are unchecked, as are films of Sb, Bi and compounds.", "properties": {"work of adhesion": {"bar": "missed, with an error in a change of 0.73 J/m² where at most 0.45 was allowed, and 73% of signs right where 80% were needed", "least_change_taken_as_resolved": "0.8 J/m²"}}, "failed": {"a work of adhesion's change between two substrates": "an error in a change of 0.68 J/m², against a bar of 0.45 and 0.60 for predicting no change"}}, "work_of_adhesion_J_per_m2": 0.77, "work_to_part_J_per_m2": 0.77, "work_to_part_before_sides_relax_J_per_m2": 1.2, "work_to_part_by_PET_MAD_J_per_m2": 0.67, "contact_angle_degrees": 134, "metal_surface_energy_J_per_m2": 2.48, "ceramic_surface_energy_mean_of_both_faces_J_per_m2": 0.86, "first_layer_above_highest_ceramic_atom_angstrom": 2.46, "first_layer_to_nearest_ceramic_atom": {"Nb–F": {"least_angstrom": 2.26, "mean_angstrom": 2.92}, "Nb–Ca": {"least_angstrom": 3.34, "mean_angstrom": 3.38}}, "in_the_top_angstrom_of_a_cell_of_the_bare_face": "2 F and 1 Ca", "area_angstrom2": 62.2, "film_principal_strains": [0.0064, 0.0064], "angle_as_laid_between_film_shortest_in_plane_bond_and_face_shortest_repeat_degrees": 0.0, "k_mesh": [4, 3, 1], "electron_barrier_with_HSE06_edges_eV": 2.92, "ceramic_HSE06_gap_on_its_mesh_eV": 9.53, "barrier_range_over_the_middle_atoms_eV": 0.48, "barrier_definition": "The bulk's HSE06 conduction edge, lined up on the electrostatic potential at the slab's middle atoms, less the slab's r²SCAN+rVV10 Fermi level. The range is the span of those atoms' line-ups. That span is between single sites of a thin, relaxed slab, and isn't the mean's error. In 173 test designs the innermost atoms alone moved the mean by at most about 0.25 eV.", "bulk_HSE06_and_r2SCAN_edges_seconds_on_16_CPUs": 4, "structure_relaxed_by_PET_MAD": {"cell_angstrom": [[3.83, 5.416, 0.0], [-7.66, 5.416, 0.0], [0.0, 0.0, 28.553]], "elements": ["F", "F", "F", "F", "F", "F", "Ca", "Ca", "Ca", "F", "F", "F", "F", "F", "F", "Ca", "Ca", "Ca", "F", "F", "F", "F", "F", "F", "Ca", "Ca", "Ca", "F", "F", "F", "F", "F", "F", "Ca", "Ca", "Ca", "F", "F", "F", "F", "F", "F", "Ca", "Ca", "Ca", "Nb", "Nb", "Nb", "Nb", "Nb", "Nb", "Nb", "Nb", "Nb", "Nb", "Nb", "Nb", "Nb", "Nb", "Nb", "Nb", "Nb", "Nb", "Nb", "Nb", "Nb", "Nb", "Nb", "Nb", "Nb", "Nb", "Nb", "Nb", "Nb", "Nb", "Nb", "Nb"], "positions_angstrom": [[-5.745, 4.127, 5.501], [1.915, 4.127, 5.501], [-1.915, 4.127, 5.501], [-1.915, 6.711, 5.5], [-5.745, 6.711, 5.5], [1.915, 6.711, 5.5], [-3.83, 5.419, 5.657], [-0.0, 0.002, 5.657], [-0.0, 5.419, 5.657], [-3.83, 6.778, 7.443], [-0.0, 1.362, 7.443], [-0.0, 6.778, 7.443], [-3.83, 9.474, 7.443], [-0.0, 4.058, 7.443], [-3.83, 4.058, 7.443], [-1.915, 8.126, 7.361], [1.915, 2.71, 7.361], [-1.915, 2.71, 7.361], [-5.745, 4.062, 9.341], [1.915, 4.062, 9.341], [-1.915, 4.062, 9.341], [-1.915, 6.77, 9.341], [-5.745, 6.77, 9.341], [-1.915, 1.354, 9.341], [-3.83, 5.416, 9.342], [0.0, 0.0, 9.342], [-0.0, 5.416, 9.342], [-3.938, 6.811, 11.288], [-0.016, 1.344, 11.359], [0.128, 6.762, 11.329], [-3.719, 9.442, 11.288], [-0.124, 4.076, 11.329], [-3.815, 4.077, 11.354], [-1.87, 8.082, 11.214], [1.872, 2.752, 11.212], [-1.914, 2.711, 11.209], [-5.579, 4.082, 13.586], [1.895, 4.143, 13.013], [-2.083, 4.091, 13.626], [-1.889, 6.682, 13.012], [-5.9, 6.741, 13.586], [2.083, 6.731, 13.632], [-3.834, 5.543, 13.13], [0.01, -0.128, 13.133], [0.004, 5.417, 13.184], [1.521, 9.464, 15.802], [2.33, 6.787, 15.803], [-2.3, 12.176, 15.803], [-1.511, 9.487, 15.803], [-0.462, 6.801, 16.266], [4.326, 9.44, 16.263], [-4.319, 9.496, 16.266], [0.52, 12.16, 16.264], [2.407, 10.812, 18.388], [3.356, 8.107, 18.313], [-1.421, 13.521, 18.39], [-0.476, 10.81, 18.3], [0.501, 8.142, 18.314], [1.452, 5.436, 18.39], [-3.327, 10.854, 18.301], [-2.38, 8.143, 18.391], [1.449, 9.481, 20.723], [2.407, 6.773, 20.723], [-2.381, 12.189, 20.723], [-1.423, 9.481, 20.723], [-0.466, 6.773, 20.723], [4.322, 9.481, 20.723], [-4.296, 9.481, 20.723], [0.492, 12.189, 20.723], [2.407, 10.835, 23.053], [3.364, 8.127, 23.053], [-1.423, 13.543, 23.053], [-0.466, 10.835, 23.053], [0.492, 8.127, 23.053], [1.449, 5.419, 23.053], [-3.338, 10.835, 23.053], [-2.381, 8.127, 23.053]]}, "structure_relaxed_by_DFT": {"cell_angstrom": [[3.83, 5.416, 0.0], [-7.66, 5.416, 0.0], [0.0, 0.0, 28.553]], "elements": ["F", "F", "F", "F", "F", "F", "Ca", "Ca", "Ca", "F", "F", "F", "F", "F", "F", "Ca", "Ca", "Ca", "F", "F", "F", "F", "F", "F", "Ca", "Ca", "Ca", "F", "F", "F", "F", "F", "F", "Ca", "Ca", "Ca", "F", "F", "F", "F", "F", "F", "Ca", "Ca", "Ca", "Nb", "Nb", "Nb", "Nb", "Nb", "Nb", "Nb", "Nb", "Nb", "Nb", "Nb", "Nb", "Nb", "Nb", "Nb", "Nb", "Nb", "Nb", "Nb", "Nb", "Nb", "Nb", "Nb", "Nb", "Nb", "Nb", "Nb", "Nb", "Nb", "Nb", "Nb", "Nb"], "positions_angstrom": [[-5.745, 4.127, 5.501], [1.915, 4.127, 5.501], [-1.915, 4.127, 5.501], [-1.915, 6.711, 5.5], [-5.745, 6.711, 5.5], [1.915, 6.711, 5.5], [-3.83, 5.419, 5.657], [-0.0, 0.002, 5.657], [-0.0, 5.419, 5.657], [-3.83, 6.778, 7.443], [-0.0, 1.362, 7.443], [-0.0, 6.778, 7.443], [-3.83, 9.474, 7.443], [-0.0, 4.058, 7.443], [-3.83, 4.058, 7.443], [-1.915, 8.126, 7.361], [1.915, 2.71, 7.361], [-1.915, 2.71, 7.361], [-5.745, 4.062, 9.341], [1.915, 4.062, 9.341], [-1.915, 4.062, 9.341], [-1.915, 6.77, 9.341], [-5.745, 6.77, 9.341], [-1.915, 1.354, 9.341], [-3.83, 5.416, 9.342], [0.0, 0.0, 9.342], [0.0, 5.416, 9.342], [-3.936, 6.811, 11.229], [-0.012, 1.336, 11.281], [0.122, 6.771, 11.272], [-3.722, 9.436, 11.228], [-0.119, 4.061, 11.271], [-3.816, 4.079, 11.282], [-1.864, 8.11, 11.255], [1.866, 2.722, 11.255], [-1.914, 2.708, 11.347], [-5.591, 4.084, 13.426], [1.894, 4.213, 12.894], [-2.093, 4.042, 13.475], [-1.89, 6.619, 12.895], [-5.892, 6.748, 13.425], [2.102, 6.791, 13.477], [-3.834, 5.533, 13.068], [0.01, -0.118, 13.068], [0.002, 5.416, 13.13], [1.515, 9.447, 15.727], [2.327, 6.803, 15.726], [-2.307, 12.189, 15.735], [-1.509, 9.478, 15.736], [-0.501, 6.789, 16.146], [4.347, 9.46, 16.145], [-4.328, 9.499, 16.142], [0.514, 12.164, 16.141], [2.397, 10.803, 18.239], [3.349, 8.112, 18.178], [-1.432, 13.513, 18.238], [-0.478, 10.809, 18.169], [0.497, 8.137, 18.178], [1.45, 5.446, 18.238], [-3.335, 10.857, 18.169], [-2.381, 8.152, 18.238], [1.445, 9.479, 20.521], [2.402, 6.771, 20.521], [-2.385, 12.187, 20.521], [-1.427, 9.479, 20.521], [-0.47, 6.771, 20.521], [4.317, 9.479, 20.521], [-4.3, 9.479, 20.521], [0.488, 12.187, 20.521], [2.402, 10.833, 22.851], [3.36, 8.125, 22.851], [-1.427, 13.541, 22.851], [-0.47, 10.833, 22.851], [0.488, 8.125, 22.851], [1.445, 5.417, 22.851], [-3.342, 10.833, 22.851], [-2.385, 8.125, 22.851]]}, "notes_on_the_results": {"warnings": ["The ceramic's highest atom, from which the height is taken, is one F that stands 0.30 Å higher than the top of the bare face. It needn't have risen alone."]}, "run_times": ["search of a film's placings with PET-MAD (77 atoms): 97 s on 16 vCPUs (AMD EPYC).", "r²SCAN+rVV10 relaxation of a slab, 5 runs (32 to 77 atoms): 31 to 209 s each on 16 vCPUs (AMD EPYC).", "r²SCAN+rVV10 levels of a slab (77 atoms): 81 s on 16 vCPUs (Intel Xeon)."]}